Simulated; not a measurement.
{"reaction": "BMe2(NCO) → BMe2 + NCO", "what": "Loss of NCO from (isocyanato)dimethylborane as a radical, in the gas", "ligands": {"Me": "methyl", "NCO": "isocyanato"}, "about": "Each species is calculated as one uncharged molecule in vacuum, in its lowest form found, whatever its form in a real solid, liquid or vapour. Molecules are chosen to fill series, and some have never been made.", "series": ["Loss of NCO from MMe2(NCO) as a radical, in the gas", "Loss of X from BMe2X as a radical, in the gas", "Loss of NCO from B(NCO)Z2 as a radical, in the gas"], "method": {"program": "The DFT code, in Gaussian basis sets, with all electrons and scalar relativity (X2C).", "structures": "Shapes, conformers and spins were searched with the learned potential OrbMol-v2. The lowest few of each spin were then relaxed in PBE0-D3(BJ), which also gave the harmonic vibrations. That used x2c-TZVPPall on C and H, and the energies' basis on other atoms.", "energies": "Single points on those structures, each with a search for lower electronic states, in x2c-TZVPPall (quadruple zeta from K on) with added diffuse functions, and with no counterpoise correction. Open shells are unrestricted, and so is a singlet where that lowers it. Each species has the spin that is lowest in ωB97M-V, which is the main method. ωB97M(2) is a double hybrid.", "CCSD(T)": "On restricted Hartree–Fock orbitals, in x2c-TZVPPall, plus MP2's change on going to x2c-QZVPPall with added diffuse functions. Hf to Hg instead have cc-pwCVTZ-PP and cc-pwCVQZ-PP, with core potentials. The valence is correlated, with any shells just under it, and the rest is frozen. It isn't extrapolated to a complete basis.", "thermal_terms": "An ideal gas at 1 bar, of rigid rotors with PBE0-D3(BJ)'s unscaled harmonic vibrations. The entropy of modes under about 100 cm⁻¹ is damped by Grimme's formula. Only one conformer counts, so entropies and free energies of floppy molecules are rough. All the methods share these terms, and the spin–orbit shift.", "charges_and_bond_orders": "Intrinsic charges and spin populations come from the DFT code's own form of intrinsic atomic orbitals, and bond orders are Wiberg–Mayer indices in similar orbitals.", "spin_orbit_coupling": "Only degenerate radicals' first-order lowering is counted, from their PBE0 orbitals, or for a free atom from the DFT code's built-in PBE atom."}, "check_against_measurements": "This reaction counts as unchecked, as the check had too few cases like it. On 36 measured main-group bond enthalpies (nearly all to H, halogens or alkyls, and none of them to Ga or In), ωB97M-V is off by a mean of 10 kJ/mol (3.1%), and passes the marks that were set beforehand.", "check_of_the_search": "Of 139 random reactions that were searched again, with 2.5 times the effort and other random starts, 0 of 263 species and 2 of 32 saddles came out over 4 kJ/mol lower. The largest fall in a barrier was 41 kJ/mol (13%). The reaction enthalpies moved by a mean of 0.1 kJ/mol (0.04%). That leaves out 1 whose repeat hadn't ended.", "products_less_reactants": {"enthalpy_at_298_K_kJ_per_mol": {"ωB97M-V": 572.1, "PBE0-D3(BJ)": 562.1, "r²SCAN-D4": 546.7, "ωB97M(2)": 574.4, "CCSD(T)": 565.4}, "agreement": "The 5 values agree on its sign. They span 28 kJ/mol, or 5% of ωB97M-V's.", "its_parts_kJ_per_mol": {"ωB97M-V electronic energy": 588.2, "spin–orbit shift": -0.5, "PBE0-D3(BJ) zero-point energy": -18.5, "heating to 298 K": 3.0}, "PBE0-D3(BJ)_entropy_at_298_K_J_per_mol_K": 165, "ωB97M-V_Gibbs_energy_at_1_bar_kJ_per_mol": {"298 K": 523, "500 K": 487, "700 K": 451}, "D3(BJ)_dispersion's_part_of_PBE0's_value_kJ_per_mol": 6.1}, "the_broken_bond_in_PBE0-D3(BJ)": {"ligand": "NCO", "distances_Å": {"B–N": 1.431}, "bond_order": 1.09, "relaxed_force_constant_N_per_m": 458, "ligand's_intrinsic_charge_e": -0.2, "ligand's_Bader_charge_e": -0.81, "electronic_energy_to_part_the_unrelaxed_fragments_kJ_per_mol": 584, "their_relaxation_afterwards_kJ_per_mol": {"the rest": -4, "the ligand": -4}}, "ceilings_on_the_rate": {"method": "A rough ceiling, as no path was searched: the equilibrium constant, times the rate at which the two products would rejoin if every collision of hard spheres 5 Å across did so, and at most kT/h. A barrier to rejoining, a change of spin or the need to line up makes the real rate lower, perhaps by powers of ten. It's the forward rate alone, in the high-pressure limit, so a small molecule at a reactor's pressure can be far slower, and a surface far faster. The rates aren't checked against measurements, and an error of 10 kJ/mol changes one 8-fold at 300 °C. The methods share their entropies, whose error can be tenfold too, and isn't in the spread.", "200 °C": {"log10_of_the_rate_per_s": {"ωB97M-V": -44.4, "PBE0-D3(BJ)": -43.3, "r²SCAN-D4": -41.6, "ωB97M(2)": -44.6, "CCSD(T)": -43.6}, "spread_across_methods_in_powers_of_ten": 3.1, "in_ωB97M-V": {"set_by": "the products' parting", "ΔH_kJ_per_mol": 572, "log10_of_the_prefactor_of_exp(−ΔH/RT)_per_s": 18.8}}, "300 °C": {"log10_of_the_rate_per_s": {"ωB97M-V": -33.3, "PBE0-D3(BJ)": -32.4, "r²SCAN-D4": -31.0, "ωB97M(2)": -33.5, "CCSD(T)": -32.7}, "spread_across_methods_in_powers_of_ten": 2.5, "in_ωB97M-V": {"set_by": "the products' parting", "ΔH_kJ_per_mol": 572, "log10_of_the_prefactor_of_exp(−ΔH/RT)_per_s": 18.8}}, "400 °C": {"log10_of_the_rate_per_s": {"ωB97M-V": -25.5, "PBE0-D3(BJ)": -24.8, "r²SCAN-D4": -23.6, "ωB97M(2)": -25.7, "CCSD(T)": -25.0}, "spread_across_methods_in_powers_of_ten": 2.1, "in_ωB97M-V": {"set_by": "the products' parting", "ΔH_kJ_per_mol": 571, "log10_of_the_prefactor_of_exp(−ΔH/RT)_per_s": 18.8}}}, "species": [{"species": "BMe2(NCO)", "name": "(isocyanato)dimethylborane", "formula": "C3H6BNO", "spin": "singlet", "starts_relaxed": {"by the learned potential": 24, "by DFT, until clearly higher": 1}, "in_PBE0-D3(BJ)": {"bonds_to_the_centre": [{"ligand": "Me", "count": 2, "distances_Å": {"B–C": 1.563}, "bond_order": 1.02, "relaxed_force_constant_N_per_m": 377, "ligand's_intrinsic_charge_e": -0.12}, {"ligand": "NCO", "count": 1, "distances_Å": {"B–N": 1.431}, "bond_order": 1.09, "relaxed_force_constant_N_per_m": 458, "ligand's_intrinsic_charge_e": -0.2}], "angles_degrees": {"C–B–C": [123], "C–B–N": [118, 119]}, "centre's_charge_e": {"intrinsic": 0.45, "Bader": 2.1}, "dipole_moment_D": 2.18, "highest_filled_level_eV": -8.11, "orbital_gap_eV": 7.13, "zero_point_energy_kJ_per_mol": 238.5, "entropy_at_298_K_J_per_mol_K": 358, "strongest_harmonic_infrared_bands_[cm⁻¹,km/mol]": [[1144, 212], [1169, 83], [1338, 149], [1577, 115], [2407, 1647]], "atoms_Å": "B 0.000 0.000 0.000; C -0.530 -1.462 -0.152; H 0.137 -2.208 0.283; H -0.760 -1.732 -1.184; H -1.475 -1.529 0.402; C 1.014 0.416 1.118; H 1.035 1.485 1.333; H 2.018 0.135 0.773; H 0.854 -0.139 2.045; O -0.704 3.120 -1.899; C -0.564 2.081 -1.390; N -0.470 0.985 -0.926"}}, {"species": "BMe2", "name": "dimethylboron", "formula": "C2H6B", "spin": "doublet", "⟨S²⟩_in_ωB97M-V": 0.751, "starts_relaxed": {"by the learned potential": 16, "by DFT, until clearly higher": 1}, "in_PBE0-D3(BJ)": {"bonds_to_the_centre": [{"ligand": "Me", "count": 2, "distances_Å": {"B–C": 1.544}, "bond_order": 1.09, "relaxed_force_constant_N_per_m": 382, "ligand's_intrinsic_charge_e": -0.12}], "angles_degrees": {"C–B–C": [129]}, "centre's_charge_e": {"intrinsic": 0.25, "Bader": 1.37}, "centre's_intrinsic_spin_population": 0.91, "dipole_moment_D": 1.06, "highest_filled_level_eV": -4.94, "orbital_gap_eV": 4.09, "zero_point_energy_kJ_per_mol": 193.3, "entropy_at_298_K_J_per_mol_K": 291, "strongest_harmonic_infrared_bands_[cm⁻¹,km/mol]": [[1009, 20], [1174, 29], [1328, 125], [1450, 16], [3056, 39]], "atoms_Å": "B 0.000 0.000 0.000; C -0.591 -1.391 -0.316; H -1.678 -1.278 -0.183; H -0.285 -2.186 0.365; H -0.435 -1.714 -1.353; C 0.295 1.178 -0.953; H -0.325 1.179 -1.859; H 1.333 1.023 -1.287; H 0.269 2.165 -0.491"}}, {"species": "NCO", "name": "the neutral radical of the isocyanato ligand", "formula": "CNO", "smiles": "[N]=C=O", "spin": "doublet", "⟨S²⟩_in_ωB97M-V": 0.764}], "run_times": ["search over shapes, conformers and spins, with the learned potential OrbMol-v2, 3 runs (3 to 12 atoms): 10 to 37 s each on 4 vCPUs (AMD EPYC).", "PBE0-D3(BJ) relaxations and vibrations, in the DFT code, 3 runs (3 to 12 atoms): 55 to 72 s each on 4 vCPUs (AMD EPYC, Intel Xeon).", "single points in four functionals, with PBE0's charges and bond orders, in the DFT code, 3 runs (3 to 12 atoms): 20 to 79 s each on 4 vCPUs (AMD EPYC).", "CCSD(T) in a triple-zeta basis, and MP2 in a quadruple-zeta one, in the DFT code (12 atoms): 32 s on 16 vCPUs (AMD EPYC).", "CCSD(T) in a triple-zeta basis, and MP2 in a quadruple-zeta one, in the DFT code (9 atoms): 32 s on 8 vCPUs (AMD EPYC).", "CCSD(T) in a triple-zeta basis, and MP2 in a quadruple-zeta one, in the DFT code (3 atoms): 20 s on 4 vCPUs (AMD EPYC).", "PBE0-D3(BJ) single points of the two unrelaxed fragments, in the DFT code (9 atoms): 12 s on 4 vCPUs (AMD EPYC)."]}